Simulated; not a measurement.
{"step": "Co(CH2CHCH2)(CO)3* → Co(CO)3* + CH2CHCH2*", "covered_by": "N(CH3)2*, 4 in the cell, or 2.7 a nm²", "face": "CoSi₂(111)", "about": "Part of a network of reactions for the thermal atomic layer deposition of CoSi2 on itself. The slab was cut from the crystal at rev-vdW-DF2's lattice (a = 5.349 Å), and is 10.7 Å thick, with its lowest 50% of atoms held and Si outermost. In rev-vdW-DF2 it had the lowest surface energy of 18 endings of 9 low-index faces that aren't polar, each in its smallest cell, at chemical potentials midway between those of the film's equilibria with its two neighbouring solids. In rev-vdW-DF2's tests of this slab with Cl, CO and an adatom, a finer k-mesh than the energies' moved an energy of adsorption by up to 0.02 eV (1.6%), a wider cell (where the site was the same) by 0.01 eV (1.2%), and more held layers by 0.09 eV (7.5%), where the percentages are of those energies' mean size.", "method": "Plane-wave PAW DFT in our DFT code. rev-vdW-DF2 made the structures and vibrations, from starts that learned potentials proposed, and r²SCAN+rVV10, optB88-vdW and RPBE are single points on those structures. optB88-vdW is close kin to rev-vdW-DF2, so their agreement shows little. RPBE has no dispersion, so it binds large fragments too weakly, to the slab and to each other. A star marks what is adsorbed. Energies are electronic, with no zero-point energy unless they say so. PET-MAD ran with D3 dispersion. The slab is Co48Si96, with its lowest 72 atoms held, in a cell of 1.49 nm² by 30 Å, with a dipole correction. Its k-mesh is 2×2 shifted for structures and 3×3 shifted for energies, which are extrapolated from a Gaussian smearing of 0.2 eV. Each energy had a search for lower electronic states. rev-vdW-DF2's also tested for a magnet, and the other methods have spin only where it found one. In a bond or a structure the slab's atoms are marked (s) and the layer's (l), and z is from the slab's highest atom under the layer alone. Atoms count as bonded within 1.22 times the sum of their covalent radii plus 0.1 Å, and hollows of different stacking aren't told apart. Wavenumbers are with the slab held still, so by the reduced mass the stretch of a bond to one of its atoms is too low, by up to about half where that atom is much the lighter. The layer is held still too, so the stretch of a heavy atom's bond to one of its light atoms can be several times too low. The layer's copies are spectators, and whatever the equation names is added to them. Every structure has that same count, which stay whole on the slab but are arranged anew, and its energy is taken against the layer alone, as its own search arranged it, which needn't be the lowest way. What is added can squeeze the spectators into the rest of a small cell, which can cost more than on a wide face at this coverage. Only a metal atom that is added, bare or in a complex, may bond to spectators, and not if one of its ligands is their like. Any other bond to one counts as another species, and so as another step. Whether such a layer would form, or last at a process's temperature, isn't tested here. Each reactant and product is at its lowest found, in a cell of its own with the whole layer. But Co(CH2CHCH2)(CO)3* was sought by landing the free molecule, so a lower form may lie behind a barrier. A path may pass through such a form, and the values still count from the given one.", "the_layer_alone_in_rev-vdW-DF2": {"copies_by_their_bonds": {"N to 1 Co and 1 Si": 4}}, "search": "The learned potential PET-MAD began 32 scans, tried tops in 48 further arrangements of the spectators, and refined the lowest. DFT tried 3 of its lowest paths, and a lower one may exist. Moves between sites, of the spectators too, are taken to be faster than the step.", "known_errors": ["Against 15 barriers of small molecules on Ru, Rh, Ir and NiAl, derived from measurements (three are those of functionals that match molecular beams, one of them RPBE), the mean absolute error was 0.41 eV (46% of the mean size) in rev-vdW-DF2, 0.50 (55%) in r²SCAN+rVV10, 0.35 (39%) in optB88-vdW and 0.16 (18%) in RPBE. On average rev-vdW-DF2 put the 7 from the gas 0.56 eV (77%) too low, the 5 splittings on the surface 0.29 eV (31%) too low and the 3 recombinations 0.28 eV (22%) too high. In rev-vdW-DF2, 29 differences between them of over 0.2 eV (0.87 on average) were 58% off, and 86% had the right sign. So rev-vdW-DF2 missed our pass mark (0.2 eV and 25%, with differences under 50% off and 85% right in sign). RPBE met it. Trends between faces are barely tested. No measured case had a halogen, a precursor or a large ligand, or was on Mo or a silicide.", "In all 26 whole reactions that were checked against tabulated enthalpies (of metal halides, carbonyls and RuO₄), all four methods put the way from the gaseous precursor to the film too far uphill, by a mean 1.6 to 1.9 eV a molecule (47% to 57% of the mean size). Their spread doesn't show this error, and how it's shared among the steps is unknown.", "That check is of clean faces. Among spectators only two values were checked, water's binding among O on Ru and CO's barrier to burning among O on Rh (with 0.44 of a layer, against the measured 0.5), and the mean absolute error was 0.18 eV (20% of the mean size) in rev-vdW-DF2, 0.33 (37%) in r²SCAN+rVV10, 0.18 (21%) in optB88-vdW and 0.27 (30%) in RPBE. These are too few for a pass.", "A lower arrangement may exist. A fragment that is no step's reactant has seldom had such a start.", "Of 161 random states and tops on covered faces, a search twice as long from another seed found one lower by over 0.1 eV for 29 (18%), by 1.12 eV at most, and only a higher one for 25. It found one for 1 of the 2 that had none.", "In 14 random cases with no spin in the narrower cells, VASP's r²SCAN+rVV10 gave the saddles' heights over their two ends within 0.008 eV of this program's on average (1.0% of their mean size), and 0.04 eV at worst."], "outcome": "On the lowest proposed path DFT couldn't converge this step's saddle, so the barrier is only an estimate, which may be too high or too low. The top is no stationary point: DFT relaxed it with its reacting coordinates held where PET-MAD's path was highest, and with springs on any other bond within the adsorbate that was about to part. ", "top_above_the_reactants_eV": {"clean": {"rev-vdW-DF2": 0.87, "r²SCAN+rVV10": 0.89, "optB88-vdW": 0.86, "RPBE": 1.08}}, "top_above_the_free_molecule_eV": {"clean": {"rev-vdW-DF2": 0.31, "r²SCAN+rVV10": 0.27, "optB88-vdW": 0.17, "RPBE": 1.37}}, "in_rev-vdW-DF2": {"apart": {"Co(CH2CHCH2)(CO)3*": "it lies clear of the slab"}, "at_the_top": {"bonds_to_the_slab_Å": {"Co1–Si(s)": [2.76]}, "own_bonds_Å": {"Co1–C5": 2.24, "C2–C5": 1.39, "Co1–C7": 2.0, "C5–C7": 1.43, "Co1–C10": 1.78, "C10–O11": 1.16, "Co1–C12": 1.78, "C12–O13": 1.16, "Co1–C14": 1.77, "C14–O15": 1.16}, "bader_charge_e": -0.29, "bader_charges_e": {"Co1": 0.6, "C2": -0.07, "C5": -0.09, "C7": -0.15, "C10": 0.95, "O11": -1.13, "C12": 0.89, "O13": -1.15, "C14": 0.91, "O15": -1.16}, "work_function_eV": {"the_layer_alone": 3.52, "with_it": 3.9}, "moment_of_the_cell_μB": 0.8, "wavenumbers_cm-1": "41i 34 44 48 55 59 73 86 96 106 107 138 152 301 339 366 393 405 434 457 475 499 507 524 534 582 769 802 904 942 953 989 1179 1231 1382 1442 1479 1931 1950 1994 2988 3004 3051 3080 3145", "to_the_nearest_spectators_Å": ["H9–H(l) 2.31", "C2–H(l) 2.61", "H4–C(l) 2.77"], "structure_Å": "Co1 0.00 0.00 2.95; C2 2.36 -1.48 4.05; H3 2.02 -1.49 5.09; H4 3.41 -1.25 3.87; C5 1.48 -1.69 3.00; H6 1.89 -1.69 1.98; C7 0.08 -1.99 3.13; H8 -0.28 -2.36 4.10; H9 -0.40 -2.44 2.26; C10 -0.15 0.25 4.71; O11 -0.37 0.48 5.81; C12 0.84 1.55 2.64; O13 1.35 2.58 2.64; C14 -1.73 0.04 2.62; O15 -2.89 0.01 2.64; Si(s) 0.06 -0.13 0.19; H(l) -2.18 -3.80 1.66; H(l) 3.42 -3.52 2.82; C(l) 5.02 0.25 2.20"}}, "notes": ["On the clean face, the reactants are still whole on both sides of the saddle, so it only changes how they're bound.", "In RPBE the reactant lies above the free molecule at this structure, so barriers and rates from that state mean little there."], "run_times": ["a search for a fragment's layers with the learned potential PET-MAD (234 atoms): 5,157 s on 16 vCPUs (AMD EPYC).", "anneals by molecular dynamics, and relaxations with a learned potential, and not DFT (180 atoms): 103 s on one shared H100.", "relaxations with a learned potential, and not DFT (180 atoms): 1 s on one shared H100.", "rev-vdW-DF2 relaxation of a slab in our DFT code, 4 runs (180 atoms): 101 to 228 s each on 16 vCPUs (AMD EPYC, Intel Xeon).", "rev-vdW-DF2 single point on a slab in our DFT code, with a search for lower electronic states, 3 runs (180 atoms): 62 to 1,088 s each on 16 vCPUs (AMD EPYC, Intel Xeon).", "a search for a fragment's poses with the learned potential PET-MAD (159 atoms): 2,189 s on 16 vCPUs (AMD EPYC).", "a search for a step's saddles with the learned potential PET-MAD, 2 runs (159 to 195 atoms): 5,048 to 6,940 s each on 16 vCPUs (AMD EPYC).", "a search for a fragment's poses among spectators with the learned potential PET-MAD (195 atoms): 994 s on 16 vCPUs (Intel Xeon).", "rev-vdW-DF2 search for a saddle and its ends in our DFT code, with the learned potential PET-MAD choosing the steps (195 atoms): 14,402 s on 16 vCPUs (AMD EPYC).", "r²SCAN+rVV10 single point on a slab in our DFT code, with a search for lower electronic states (180 atoms): 347 s on 16 vCPUs (AMD EPYC).", "optB88-vdW single point on a slab in our DFT code, with a search for lower electronic states (180 atoms): 307 s on 16 vCPUs (Intel Xeon).", "RPBE single point on a slab in our DFT code, with a search for lower electronic states (180 atoms): 82 s on 16 vCPUs (AMD EPYC).", "rev-vdW-DF2 single point on a slab in our DFT code, with a search for lower electronic states (195 atoms): 662 s on 32 vCPUs (Intel Xeon).", "r²SCAN+rVV10 single point on a slab in our DFT code, with a search for lower electronic states (195 atoms): 747 s on 32 vCPUs (Intel Xeon).", "optB88-vdW single point on a slab in our DFT code, with a search for lower electronic states (195 atoms): 367 s on 32 vCPUs (AMD EPYC).", "RPBE single point on a slab in our DFT code, with a search for lower electronic states (195 atoms): 363 s on 32 vCPUs (AMD EPYC).", "rev-vdW-DF2 force constants of an adsorbate by finite differences in our DFT code, 3 runs (195 atoms): 1,732 to 2,713 s each on 16 vCPUs (AMD EPYC, Intel Xeon)."]}